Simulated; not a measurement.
{"material": "amorphous SiO₂/largely crystalline HfO₂ with an oxide layer of 75% Tc and 25% Te", "family": "dipole layers between amorphous silica and largely crystalline hafnia", "design": {"dopant": "Te", "codopant": "Tc", "share": 75}, "added_cations_1e14_per_cm2": {"Tc": 5.44, "Te": 1.81}, "method": "Learned potentials made this structure. NEP89 quenched the two films, and PET-MAD relaxed them, and then, with every mass set to 25 u, melted the middle of the stack at 5000 K, held it at 3200 K for 4.5 ps, cooled it to 1400 K in 9 ps and then to 100 K, and relaxed it. r²SCAN at 500 eV (PAW, Γ point, dipole correction) then relaxed it for up to 12 steps, towards 0.12 eV/Å. Atoms tagged 0 stayed where the potentials put them, and those tagged 2 moved as one body. The undoped stacks' and crystalline oxides' values were calculated beforehand in the DFT code, with the same PAW files. A threshold shift is the vacuum step of a blank, which is the same stack with a layer of HfO₂, less this stack's. In trials with Tc alone, no chain of bonds joined the silica to the hafnia in 8 of 11 cells. The shift of such a cell is that of two separate faces with the oxide between them, and not of a bonded gate stack.", "check_against_measurements": "This method missed its check: for six elements, differences between mean shifts were 0.32 V off, where 0.25 was allowed and predicting no change gives 0.44. That supports a large change's direction, and not its size. The other quantities are unchecked. No measured shift was compared for Tc. No measured shift was compared for Te.", "limits": "There is no silicon channel, gate metal or fixed charge, and the layer was put at the interface by hand. The potentials have no explicit long-range electrostatics. PET-MAD's energies favour large dipoles more than r²SCAN's do, so it probably exaggerates differences between layers. The slab's free faces can set its gap. The melt's height is fixed by an assumed volume for each oxide, which the added thickness mostly repeats.", "note": "This is one small glass. Its step scatters from glass to glass by 0.6 to 1.2 V, depending on the layer, so only the mean of many is a prediction. A state's shares are as the DFT code divides it among the atoms, and another division would give other shares.", "zero_of_the_shifts": "The blank only adds HfO₂ to HfO₂, which should shift nothing, yet its vacuum step lies 0.26 ± 0.05 V from that of the stack with no layer, for an unknown cause. So the zero of these shifts is unsure by about that much, and those from the blank were mostly more negative than the measured ones.", "r2SCAN": {"vacuum_step_hafnia_less_silica_eV": -0.834, "slab_gap_eV": 1.25, "highest_filled_state_shares": {"O": 0.95, "Si": 0.0, "Hf": 0.05, "Tc": 0.0, "Te": 0.0}, "lowest_empty_state_shares": {"O": 0.49, "Si": 0.0, "Hf": 0.03, "Tc": 0.48, "Te": 0.0}, "threshold_shift_V": -0.117, "largest_force_left_eV_per_angstrom": 0.094, "dopants": {"Tc": {"effective_coordination_number": 3.99, "oxygen_bond_angstrom": 1.721, "share_of_its_oxygens_on_Si": 0.08, "share_of_its_oxygens_on_Hf": 0.4}, "Te": {"effective_coordination_number": 3.22, "oxygen_bond_angstrom": 1.945, "share_of_its_oxygens_on_Si": 0.0, "share_of_its_oxygens_on_Hf": 0.4}}, "Si_O_Si_bridges": 47, "oxygens_on_one_Si": 2, "O_O_bonds": 0}, "structure_from_the_learned_potentials": {"cell_angstrom": [10.5, 10.5, 32.0], "elements": "O O O O Si O O Si O O O Si O O Si O O Si O O O O O O O O O O Si O Si O Si O O Si O Si O O O O Si O Si O O Si O O Si Si Si O O Si O O O O O Si Si O Si Si O Si Si Si O O O O O O O O O O Hf Hf Hf Hf Hf O Hf O O Hf Hf O O O O O O O O Hf O O O Hf Hf O Hf O O Hf Hf O Hf O O Hf O O O O O O Hf O O Hf Hf Hf O O Hf Hf Hf O Hf O O O O O O O O O Tc O Tc O O O Tc O O O Tc O O O O O O O Tc O O O Te O Te O O O Tc O O O O", "tags": "010000101011000010001100101101100111011101101010101010001111111000110110212121212221211122121222221122121221111222212111122112112111222211111221111111111111111111111111111111111", "positions_angstrom": [[1.927, 1.31, 7.759], [8.794, 6.595, 14.153], [3.949, 4.829, 5.987], [0.362, 1.265, 5.638], [1.901, 1.433, 6.126], [4.692, 8.739, 5.503], [6.666, 6.063, 12.773], [2.369, 4.428, 6.117], [1.135, 1.216, 12.567], [0.579, 6.617, 7.561], [0.937, 6.363, 11.819], [5.638, 5.29, 11.802], [9.398, 4.539, 7.338], [5.057, 4.369, 8.188], [8.849, 8.543, 6.183], [2.846, 0.21, 5.611], [0.89, 9.019, 12.281], [0.757, 1.27, 8.875], [10.086, 7.746, 5.462], [2.122, 8.178, 5.982], [9.303, 0.066, 12.161], [8.98, 5.53, 11.716], [7.41, 8.107, 5.55], [7.438, 3.297, 8.564], [5.218, 2.684, 10.115], [5.612, 6.641, 6.797], [4.909, 7.856, 9.563], [2.53, 7.933, 10.547], [5.364, 5.053, 6.757], [0.433, 3.791, 12.041], [4.476, 2.658, 11.567], [6.166, 9.104, 7.621], [8.04, 3.655, 7.087], [2.89, 2.954, 11.547], [0.101, 4.972, 9.673], [9.729, 8.962, 9.081], [9.86, 1.13, 8.07], [0.248, 10.388, 12.844], [4.643, 1.148, 12.119], [0.872, 2.182, 10.129], [2.357, 2.89, 5.564], [8.44, 9.559, 9.887], [8.184, 6.588, 12.633], [6.804, 4.389, 6.276], [1.348, 2.529, 11.644], [1.598, 4.3, 7.573], [4.534, 8.969, 11.899], [5.981, 8.136, 6.314], [6.802, 10.284, 11.815], [1.528, 5.65, 5.363], [5.255, 10.332, 11.405], [9.491, 1.085, 6.483], [6.072, 3.804, 9.313], [8.904, 10.156, 6.032], [3.611, 9.394, 7.809], [0.962, 7.053, 6.044], [5.143, 3.87, 12.427], [10.38, 7.811, 10.038], [8.271, 8.089, 12.073], [0.524, 10.056, 9.234], [6.403, 4.969, 10.397], [8.2, 9.599, 11.482], [4.072, 7.724, 10.95], [8.875, 8.168, 7.757], [4.966, 9.235, 8.7], [0.256, 5.11, 8.076], [4.37, 6.263, 11.561], [10.496, 5.163, 11.288], [3.306, 9.262, 6.21], [1.056, 7.841, 11.168], [5.112, 10.431, 9.777], [8.444, 2.309, 6.263], [2.613, 6.487, 26.575], [2.7, 10.291, 23.038], [2.609, 1.237, 26.578], [10.023, 2.912, 22.445], [6.11, 8.927, 26.634], [0.388, 8.313, 21.89], [4.358, 1.277, 24.624], [9.656, 5.42, 16.683], [9.611, 5.116, 25.104], [4.361, 2.53, 26.208], [0.862, 7.779, 26.206], [7.249, 1.607, 22.319], [7.86, 7.78, 26.205], [9.941, 0.241, 23.046], [1.021, 6.475, 22.494], [6.932, 2.543, 18.38], [7.86, 1.28, 24.623], [0.861, 2.529, 26.206], [4.389, 6.078, 22.317], [2.611, 8.927, 26.637], [3.336, 0.22, 20.6], [0.862, 4.001, 24.818], [0.857, 1.278, 24.622], [2.611, 3.678, 26.635], [9.61, 6.484, 26.576], [7.858, 6.529, 24.621], [9.624, 8.421, 16.498], [8.738, 2.007, 19.152], [6.109, 6.486, 26.576], [9.611, 3.675, 26.629], [6.192, 5.418, 22.987], [2.613, 10.366, 25.109], [9.332, 4.533, 21.049], [6.11, 1.237, 26.578], [6.111, 5.116, 25.105], [0.814, 0.719, 21.159], [7.722, 3.191, 20.919], [7.622, 6.857, 22.466], [4.34, 1.025, 22.3], [7.86, 9.252, 24.818], [6.111, 10.366, 25.108], [9.611, 8.924, 26.629], [6.111, 3.678, 26.632], [9.695, 9.626, 20.518], [4.359, 6.527, 24.619], [3.224, 10.33, 17.833], [9.635, 5.579, 22.917], [1.554, 1.681, 17.14], [5.946, 0.722, 20.796], [4.36, 4.0, 24.818], [4.36, 7.778, 26.206], [2.908, 7.429, 21.776], [7.461, 4.394, 15.444], [7.861, 2.53, 26.206], [6.618, 9.298, 20.723], [2.394, 4.556, 19.642], [4.361, 9.25, 24.819], [2.59, 5.312, 23.073], [1.79, 0.769, 19.113], [2.208, 9.204, 21.398], [9.612, 10.365, 25.106], [0.865, 9.252, 24.819], [2.611, 5.115, 25.105], [7.86, 4.002, 24.817], [5.811, 7.619, 21.688], [5.285, 8.792, 19.111], [1.851, 7.919, 16.289], [8.242, 6.092, 20.782], [7.767, 9.304, 14.704], [9.611, 1.233, 26.578], [0.86, 6.526, 24.621], [2.279, 2.254, 22.649], [8.308, 5.809, 15.748], [8.639, 0.451, 16.668], [0.648, 1.627, 22.688], [7.287, 6.83, 16.614], [10.491, 10.291, 14.464], [4.251, 3.812, 18.128], [4.754, 9.524, 17.607], [9.92, 3.494, 19.49], [0.988, 5.956, 14.601], [3.455, 5.516, 15.941], [2.357, 6.749, 15.181], [0.859, 3.358, 15.083], [0.863, 5.31, 20.82], [2.268, 2.61, 19.702], [6.191, 5.176, 19.084], [8.189, 8.738, 21.929], [6.032, 10.464, 23.004], [1.192, 9.297, 19.667], [9.117, 9.743, 15.6], [5.567, 2.572, 22.522], [10.226, 0.652, 18.929], [8.543, 0.812, 20.88], [5.74, 3.405, 19.581], [1.425, 4.389, 17.665], [4.72, 5.645, 17.61], [5.886, 0.128, 17.068], [9.531, 2.743, 17.06], [3.283, 6.218, 18.653], [0.675, 3.123, 16.73], [3.104, 7.511, 13.87], [8.113, 9.159, 19.43], [3.963, 4.804, 20.868], [4.615, 8.307, 16.44]]}, "structure_after_r2SCAN": {"cell_angstrom": [10.5, 10.5, 32.0], "elements": "O O O O Si O O Si O O O Si O O Si O O Si O O O O O O O O O O Si O Si O Si O O Si O Si O O O O Si O Si O O Si O O Si Si Si O O Si O O O O O Si Si O Si Si O Si Si Si O O O O O O O O O O Hf Hf Hf Hf Hf O Hf O O Hf Hf O O O O O O O O Hf O O O Hf Hf O Hf O O Hf Hf O Hf O O Hf O O O O O O Hf O O Hf Hf Hf O O Hf Hf Hf O Hf O O O O O O O O O Tc O Tc O O O Tc O O O Tc O O O O O O O Tc O O O Te O Te O O O Tc O O O O", "tags": "010000101011000010001100101101100111011101101010101010001111111000110110212121212221211122121222221122121221111222212111122112112111222211111221111111111111111111111111111111111", "positions_angstrom": [[1.927, 1.31, 7.759], [8.86, 6.442, 14.212], [3.949, 4.829, 5.987], [0.362, 1.265, 5.638], [1.901, 1.433, 6.126], [4.692, 8.739, 5.503], [6.691, 6.022, 12.806], [2.369, 4.428, 6.117], [1.177, 1.184, 12.5], [0.579, 6.617, 7.561], [0.923, 6.35, 11.839], [5.666, 5.272, 11.814], [9.398, 4.539, 7.338], [5.057, 4.369, 8.188], [8.849, 8.543, 6.183], [2.846, 0.21, 5.611], [0.973, 9.0, 12.21], [0.757, 1.27, 8.875], [10.086, 7.746, 5.462], [2.122, 8.178, 5.982], [9.329, -0.017, 12.244], [8.993, 5.442, 11.75], [7.41, 8.107, 5.55], [7.438, 3.297, 8.564], [5.254, 2.667, 10.111], [5.612, 6.641, 6.797], [4.932, 7.849, 9.553], [2.543, 7.823, 10.482], [5.364, 5.053, 6.757], [0.492, 3.774, 12.037], [4.526, 2.629, 11.566], [6.166, 9.104, 7.621], [8.04, 3.655, 7.087], [2.941, 2.911, 11.517], [0.112, 4.967, 9.675], [9.732, 8.946, 9.093], [9.86, 1.13, 8.07], [0.33, 10.347, 12.806], [4.723, 1.13, 12.13], [0.894, 2.199, 10.108], [2.357, 2.89, 5.564], [8.463, 9.502, 9.951], [8.228, 6.496, 12.698], [6.804, 4.389, 6.276], [1.395, 2.517, 11.619], [1.598, 4.3, 7.573], [4.47, 8.955, 11.877], [5.981, 8.136, 6.314], [6.807, 10.136, 11.867], [1.528, 5.65, 5.363], [5.275, 10.284, 11.42], [9.491, 1.085, 6.483], [6.079, 3.807, 9.313], [8.904, 10.156, 6.032], [3.611, 9.394, 7.809], [0.962, 7.053, 6.044], [5.174, 3.848, 12.43], [10.407, 7.777, 10.003], [8.365, 8.002, 12.15], [0.515, 10.058, 9.242], [6.415, 4.966, 10.399], [8.235, 9.505, 11.551], [4.081, 7.688, 10.927], [8.875, 8.168, 7.757], [4.966, 9.235, 8.7], [0.256, 5.11, 8.076], [4.401, 6.246, 11.564], [10.512, 5.133, 11.295], [3.306, 9.262, 6.21], [1.08, 7.794, 11.128], [5.139, 10.414, 9.791], [8.444, 2.309, 6.263], [3.229, 6.252, 26.681], [3.234, 10.078, 23.131], [3.225, 1.003, 26.684], [10.73, 2.672, 22.582], [6.727, 8.692, 26.74], [0.999, 8.08, 21.977], [4.974, 1.042, 24.73], [9.848, 5.304, 16.753], [10.228, 4.881, 25.21], [4.977, 2.296, 26.314], [1.478, 7.544, 26.312], [7.862, 1.31, 22.384], [8.476, 7.545, 26.311], [10.53, 0.049, 23.156], [1.639, 6.248, 22.608], [7.545, 2.288, 18.446], [8.476, 1.045, 24.729], [1.477, 2.294, 26.312], [4.986, 5.806, 22.369], [3.228, 8.693, 26.743], [3.92, -0.002, 20.685], [1.479, 3.766, 24.924], [1.473, 1.044, 24.728], [3.227, 3.444, 26.741], [10.226, 6.249, 26.682], [8.474, 6.295, 24.727], [10.046, 8.101, 16.262], [9.342, 1.789, 19.285], [6.725, 6.251, 26.682], [10.227, 3.44, 26.735], [6.78, 5.174, 23.083], [3.229, 10.131, 25.215], [9.958, 4.253, 21.189], [6.727, 1.002, 26.684], [6.727, 4.881, 25.211], [1.42, 0.505, 21.234], [8.419, 2.875, 21.054], [8.225, 6.582, 22.558], [4.96, 0.768, 22.394], [8.477, 9.018, 24.924], [6.727, 10.131, 25.214], [10.228, 8.689, 26.735], [6.728, 3.443, 26.738], [10.286, 9.318, 20.542], [4.975, 6.292, 24.725], [3.829, 10.134, 17.9], [10.243, 5.358, 23.022], [2.092, 1.409, 17.192], [6.55, 0.393, 20.888], [4.977, 3.766, 24.924], [4.977, 7.543, 26.312], [3.526, 7.218, 21.912], [7.426, 4.538, 15.778], [8.477, 2.296, 26.312], [7.238, 8.98, 20.743], [2.894, 4.337, 19.692], [4.977, 9.016, 24.925], [3.205, 5.076, 23.165], [2.391, 0.533, 19.174], [2.8, 8.967, 21.479], [10.229, 10.131, 25.212], [1.481, 9.017, 24.925], [3.227, 4.881, 25.211], [8.476, 3.767, 24.923], [6.418, 7.339, 21.731], [5.866, 8.537, 19.122], [2.268, 7.517, 16.576], [8.806, 5.766, 20.889], [8.057, 9.275, 14.804], [10.227, 0.999, 26.684], [1.476, 6.292, 24.727], [2.912, 2.032, 22.725], [8.494, 5.837, 15.924], [9.181, 0.136, 16.883], [1.309, 1.337, 22.783], [7.651, 6.97, 16.849], [10.738, 10.236, 14.448], [4.856, 3.503, 18.021], [5.314, 9.265, 17.624], [10.573, 3.245, 19.614], [1.326, 5.707, 14.748], [3.918, 5.241, 15.902], [2.709, 6.483, 15.32], [1.33, 3.057, 15.117], [1.458, 5.102, 20.927], [2.869, 2.394, 19.706], [6.718, 4.919, 19.005], [8.797, 8.455, 21.977], [6.631, 10.224, 23.127], [1.806, 9.06, 19.736], [9.486, 9.559, 15.632], [6.179, 2.299, 22.564], [10.831, 0.434, 19.036], [9.126, 0.469, 20.941], [6.241, 3.164, 19.476], [1.88, 4.155, 17.671], [5.236, 5.374, 17.522], [6.451, -0.164, 17.038], [10.055, 2.522, 17.166], [3.83, 5.888, 18.617], [1.196, 2.835, 16.768], [3.35, 7.388, 14.047], [8.745, 8.806, 19.451], [4.495, 4.594, 20.874], [5.056, 8.054, 16.477]]}, "run_times": ["melt and quench of 2 cells with the learned potential PET-MAD, 64 runs (177 atoms): 2,347 to 5,969 s each on 4 vCPUs (AMD EPYC, Intel Xeon).", "r²SCAN relaxation, 125 runs (177 atoms): 145 to 1,381 s each on 16 vCPUs (AMD EPYC, Intel Xeon).", "HSE06 single point, 3 runs (177 atoms): 746 to 1,164 s each on 16 vCPUs (AMD EPYC)."]}